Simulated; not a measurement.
{"formula": "DyMoO4Cl", "space_group": "C2/m", "property": "point defect", "of": {"defect": "O on Cl's site"}, "method": {"name": "HSE06 supercell at one k-point, with the atoms held where r²SCAN left them after a search in PBEsol, and corrected for its size", "program": "VASP 6.6.1, with our DFT code for the band gap and the permittivities, and pydefect 0.10.1 for the correction"}, "notes": ["Charges from +1 to −1 were calculated, in a supercell of 56 atoms whose images lie 9.9 Å apart. There, at one mean-value k-point, away from Γ, VASP relaxed ten defect structures with PBEsol, and then, with r²SCAN, the best at each charge that the defect held. A relaxation stops, often at its first step in the second functional, once it is predicted to gain under 4 meV more in the first or 8 meV in the second, and that gain is counted. One that runs out of steps may have up to 50 meV left. The size correction (after Kumagai and Oba) uses a static permittivity of 8.2 to 9.9 by axis.", "Only the nearest neighbours are listed, so longer bonds may be left out.", "The remaining notes are on the crystal's structure and ground state.", "Dy is calculated as trivalent, with its 4f electrons held in the core, so their moment and levels are left out. Its PAW file is pslibrary's, regenerated with an added f projector that was set by agreement with VASP.", "The gap in r²SCAN is usually too narrow, but the 4f levels that are left out, above all Pr's and Tb's, can really lie inside a wide gap, and make the real one narrower still."], "caution": "Some of these results are doubtful; see the notes after them.", "values": {"host_band_gap_eV": 3.8, "stable_charges": [1, 0, -1], "transition_levels": [{"charges": "+1/0", "above_valence_band_eV": 1.95, "below_conduction_band_eV": 1.85}, {"charges": "0/-1", "above_valence_band_eV": 1.98, "below_conduction_band_eV": 1.82}]}, "structure": {"cell": {"a": 10.223, "b": 7.224, "c": 6.82, "beta": 107.25}, "sites": [["Dy", "4i", 0.2229, 0, 0.1105], ["Mo", "4i", 0.3625, 0, 0.7315], ["O", "4i", 0.2953, 0, 0.4654], ["O", "4i", 0.4584, 0, 0.2007], ["O", "8j", 0.1997, 0.3106, 0.1529], ["Cl", "4i", 0.0092, 0, 0.7636]], "relaxed_in": "r²SCAN", "starting_structure": "a calculated one from the Materials Project"}, "ground_state": {"method": "r²SCAN", "program": "our DFT code", "energy_above_hull_meV_per_atom": 0, "magnetic_order_without_4f_moments": "none"}, "notes_on_the_results": {"notes": ["VASP then ran HSE06 on three of the defect's structures and on the perfect cell, with the atoms held. Those are the states that were stable in r²SCAN or might become so, and the hybrid hasn't tested any other charge. The valence-band top is the perfect cell's highest level, moved by r²SCAN's step from its k-point to the true top, and the gap of 3.8 eV is HSE06's by our DFT code. The 4f electrons of Dy are held in the core, so any band edge, level or trapping that they would bring is left out.", "As the Fermi level rises through the gap, the defect's charge goes from +1 to 0, then −1. (+1/0) lies 1.95 eV above the valence-band top and 1.85 eV below the conduction-band bottom. (0/−1) lies 1.98 eV above the valence-band top and 1.82 eV below the conduction-band bottom.", "Counting from the valence-band top, the study from r²SCAN's energies, in the same gap, has (+1/0) at 1.70 eV; (0/−1) at 1.93 eV.", "At a charge of −1, it has 2 Dy at 2.04 Å, 1 Cl at 2.93 Å and 5 O at 3.08 to 3.27 Å, where Cl had 2 Dy at 2.70 to 2.75 Å, 5 O at 3.04 to 3.26 Å and 1 Cl at 3.29 Å, and lies 0.6 Å off the site. At a charge of 0, with one unpaired electron and 74% of the atoms' spin on one O, it has 2 Dy at 2.22 Å, 1 Cl at 2.48 Å and 5 O at 3.02 to 3.35 Å, where Cl had 2 Dy at 2.70 to 2.75 Å, 5 O at 3.04 to 3.26 Å and 1 Cl at 3.29 Å, and lies 0.9 Å off the site. At a charge of +1, it has 1 Cl at 1.74 Å, 2 Dy at 2.31 Å and 2 O at 3.01 Å, where Cl had 2 Dy at 2.70 to 2.75 Å, 5 O at 3.04 to 3.26 Å and 1 Cl at 3.29 Å (of which 3 O are now 3.69 to 3.82 Å away), and lies 1.9 Å off the site.", "At a charge of +1, HSE06 leaves a force of 1.0 eV/Å, net of any in the perfect cell, on an atom, so that state might gain up to some tenths of an eV by relaxing.", "The charge 0 is stable by only 0.02 eV, which is within this method's error, so it may not be stable at all. In such a compound of Mo, HSE06's gap may be too wide as well as too narrow, and the levels' depths err with it."], "on_the_method": {"known_error": "This sort of defect wasn't checked systematically, but donors' levels deeper than 0.1 eV were 0.3 eV from measured ones on average, and anion vacancies' 0.5 eV."}}, "run_times": {"this_property": ["Our DFT code, r²SCAN single point (14 atoms, 48 k-points): 18 s on 4 vCPUs (Intel Xeon).", "Our DFT code, HSE06 single point with band energies (14 atoms, 48 k-points, bands at 5 k-points): 2.0 min on 16 vCPUs (Intel Xeon).", "Our DFT code, r²SCAN single point with band energies (14 atoms, 84 k-points, bands at 4 k-points): 22 s on 4 vCPUs (Intel Xeon).", "Our DFT code, r²SCAN DFPT Γ-point phonons, permittivity and Born charges with their ground state (14 atoms, 48 k-points): 9.4 min on 16 vCPUs (Intel Xeon).", "pydefect, finite-size charge corrections, 11 runs: 2 to 3 s each on 4 vCPUs, summing to 24 s.", "Its runs, timed or not, include those on the perfect crystal, and the semilocal search for the defect's structures."]}}